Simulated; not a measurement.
{"material": "amorphous Ge₂₀Te₅₈Se₂₂", "nominal_atomic_percent": {"Ge": 20.0, "Se": 22.0, "Te": 58.0}, "how_its_cells_were_made": "A learned potential (a NEP) cooled 6 melts of about 100 atoms (starting temperature 1200 K) at 0.7 K/ps, under 0.3 GPa, and another, PET-MAD, annealed them. VASP, in r²SCAN+rVV10 without spin, then relaxed each glass's atoms and volume at 0 K. The melts were cooled under a load, which was chosen to bring six trial glasses near their measured densities. So fast a quench leaves more disorder than a real glass has, and the composition may really crystallise or unmix.", "cell": "Number 3 of 6. One cell's values scatter about the glass's.", "atoms_in_the_cell": {"Ge": 20, "Se": 22, "Te": 58}, "structure": {"method": "A learned potential's quench, last relaxed in r²SCAN+rVV10 by our DFT code.", "cubic_cell_side_angstrom": 14.995, "positions_angstrom": {"Ge": [[2.67, 6.44, 12.09], [13.0, 13.25, 12.23], [0.05, 3.5, 3.48], [12.54, 9.54, 10.26], [11.49, 7.21, 4.31], [4.12, 3.09, 1.79], [0.51, 12.62, 2.05], [0.38, 11.77, 9.3], [3.0, 11.91, 4.44], [10.66, 11.39, 4.18], [4.14, 2.65, 6.85], [7.09, 2.42, 1.73], [3.92, 14.55, 6.91], [9.53, 10.54, 11.45], [2.41, 6.12, 6.35], [0.49, 5.95, 3.37], [12.61, 1.84, 11.53], [6.41, 5.2, 14.39], [0.88, 8.07, 9.5], [1.95, 7.07, 0.37]], "Se": [[5.9, 3.88, 3.22], [2.85, 1.22, 8.25], [1.8, 9.85, 4.49], [2.66, 6.42, 2.57], [12.0, 8.17, 12.06], [0.56, 7.8, 11.83], [2.09, 13.22, 6.21], [2.79, 13.13, 2.41], [11.89, 14.81, 10.3], [0.13, 12.54, 14.67], [13.84, 6.77, 1.92], [2.73, 3.93, 5.35], [5.05, 0.99, 5.39], [13.74, 8.53, 8.44], [14.11, 11.08, 11.31], [0.25, 6.82, 5.57], [4.2, 4.43, 14.8], [5.2, 1.05, 1.23], [7.99, 3.43, 14.73], [8.9, 1.1, 2.57], [8.17, 14.39, 5.49], [10.76, 10.84, 9.39]], "Te": [[10.9, 8.36, 1.88], [5.52, 11.13, 4.41], [12.59, 3.53, 14.79], [2.12, 5.81, 8.93], [10.82, 11.99, 13.26], [5.25, 12.52, 7.89], [5.74, 4.17, 8.13], [3.13, 12.16, 11.97], [2.41, 10.11, 8.96], [4.76, 9.72, 2.17], [2.43, 1.3, 13.01], [8.92, 6.55, 5.16], [14.75, 2.71, 10.22], [14.56, 10.78, 3.66], [7.53, 13.35, 9.31], [13.7, 12.48, 7.46], [7.1, 7.21, 0.88], [1.25, 4.86, 14.0], [13.72, 5.44, 13.03], [3.88, 14.14, 13.82], [4.3, 2.79, 11.53], [7.6, 14.14, 14.43], [9.02, 10.51, 2.3], [10.77, 3.64, 11.69], [12.61, 2.88, 2.68], [13.53, 4.9, 9.01], [13.88, 14.5, 2.71], [7.06, 13.09, 2.13], [7.05, 11.38, 11.39], [9.52, 12.39, 6.28], [3.92, 8.09, 14.01], [14.92, 8.67, 0.37], [5.19, 8.02, 8.57], [5.72, 0.59, 10.51], [8.2, 1.96, 10.83], [1.69, 2.16, 1.96], [6.09, 11.3, 0.23], [1.26, 13.96, 10.41], [11.84, 9.56, 5.59], [1.9, 10.71, 14.2], [12.38, 1.6, 5.38], [9.85, 0.57, 0.21], [4.42, 7.6, 5.77], [13.47, 1.0, 13.88], [8.73, 0.85, 7.71], [7.4, 9.43, 7.68], [11.78, 12.76, 2.23], [9.33, 7.97, 11.8], [9.59, 5.95, 1.19], [6.37, 5.51, 11.8], [10.95, 4.02, 8.62], [14.2, 0.09, 8.45], [9.55, 14.66, 11.93], [10.98, 4.02, 5.69], [8.07, 3.37, 6.7], [9.14, 7.32, 7.81], [6.3, 8.37, 11.58], [0.06, 2.41, 5.83]]}}, "density": {"method": "The volume that VASP's r²SCAN+rVV10 gave after the learned potential's quench.", "known_error": "It was about 4% under the measured density in 32 chalcogenide glasses and films.", "g_per_cm3": 5.22}, "thermal_conductivity": {"method": "Calculated by the harmonic theory of Allen and Feldman, in r²SCAN+rVV10 without spin, by our plane-wave PAW DFT code. That relaxed the cell's atoms again at its volume, to 0.003 eV/Å, and found its force constants by perturbation theory, at 300 eV and Γ. They were interpolated to 4×4×4 wavevectors. The long-ranged forces of the Born charges are left out in this cell, where the filled and empty levels at that k-point, which may be a defect's, lie within 0.5 eV, and the levels there are smeared by 0.05 eV. A mode's diffusivity sums its couplings to the others by the heat flux, and we gave that sum's delta function a Gaussian's standard deviation of 0.3 meV, which is four spacings of the lower half of the modes. The modes have Bose–Einstein statistics, and the structure is frozen at every temperature. Anharmonicity, the long free paths of sound waves, any electrons' heat and a film's interfaces are left out.", "known_error": "It usually reads low, and it failed its check on changes. For about 35 chalcogenide glasses and films at room temperature, it gave a median of about 0.75 of the measured value, and 0.6 to 1.15 for eight in ten. Most bulk selenides read about 0.7, as did Ge₂Sb₂Te₅, the best-measured film, while one laboratory's films and two Te-rich glasses mostly read high. It followed the changes among bulk Ge–Ga–Se glasses, but among like tellurides it did worse than assuming none. Other temperatures are unchecked, and many such glasses soften or crystallise below 600 K.", "at_300_k_w_per_m_k": 0.126, "along_x_y_and_z_at_300_k_w_per_m_k": [0.123, 0.139, 0.117], "by_temperature_w_per_m_k": {"100 K": 0.119, "150 K": 0.123, "200 K": 0.125, "250 K": 0.126, "300 K": 0.126, "400 K": 0.127, "500 K": 0.127, "600 K": 0.127}}, "run_times": ["r²SCAN+rVV10 relaxation, perturbation theory and Allen–Feldman sums in our DFT code (100 atoms): 3,495 s on 16 vCPUs (AMD EPYC)."]}